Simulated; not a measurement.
{"formula": "BaMn(PO4)2", "space_group": "C2/m", "property": "magnetocrystalline anisotropy and orbital moments", "method": {"name": "r²SCAN with spin–orbit coupling, in the projected form, by second variation", "program": "dft", "known_error": "On insulators with first-row d³ or high-spin d⁵ ions in our tests, it missed the measured anisotropy by up to 0.35 meV per magnetic atom. On eight of those in the DFT code, second variation missed by up to 0.13 meV, which was half of that crystal's measured value, and gave the wrong sign for one with a tiny anisotropy. r²SCAN has no unique form for spins that can tilt. On 60 random magnets with small cells, in the DFT code but with older PAW data and coarser k-meshes, the spin–orbit part in its multicollinear form, which we trust less, differed from the projected form's by a median of 21%, and had the other sign for 6. In the projected form, second variation came within 10% of self-consistent runs for 56 of the 58 of those that had both."}, "notes": ["These values belong to the calculated collinear order, which may well not be the real one, and another order would have others.", "In the calculated order, spins are opposed in half of the Mn–Mn pairs at 4.74 Å and in all at 5.13 Å. The real crystal's pattern can be another.", "The anisotropy is for 0 K, and includes the dipolar energy. We haven't tested the orbital moments against measurements.", "An element's sites are numbered as they come in the structure.", "The remaining notes are on the crystal's structure and ground state.", "In our tests on oxides, the gap in r²SCAN with a U missed measured ones by 0.5 eV on average, and was about as often too wide as too narrow.", "r²SCAN+U can choose the wrong magnetic order, or give one to a crystal that really has none."], "caution": "Some of these results are doubtful; see the notes after them.", "values": {"anisotropy_constant_MJ_per_m3": 0.047, "anisotropy_energy_meV_per_magnetic_atom": 0.046, "easy_axis": "[−0.37 0.07 1]", "hard_axis": "[0.19 1 0.06]", "direction_is_clear_of_the_known_error": false, "orbital_moments_μB": {"spins along [−0.37 0.07 1]": {"Mn": -0.016}, "spins along [2 −1 1]": {"Mn": -0.017}}}, "structure": {"cell": {"a": 7.984, "b": 5.127, "c": 7.693, "beta": 95.08}, "sites": [["Ba", "2a", 0, 0, 0], ["Mn", "2c", 0, 0, 0.5], ["P", "4i", 0.3703, 0, 0.6955], ["O", "4i", 0.2313, 0, 0.5466], ["O", "4i", 0.3175, 0, 0.8798], ["O", "8j", 0.0172, 0.2546, 0.3227]], "relaxed_in": "r²SCAN+U (U = 1.7 eV on Mn)", "starting_structure": "a calculated one, made by putting other elements into a structure from the Materials Project or the Crystallography Open Database and relaxing it with the learned potential PET-OMat"}, "ground_state": {"method": "r²SCAN+U", "program": "dft", "energy_above_hull_meV_per_atom": 0, "magnetic_order": "antiferromagnetic"}, "notes_on_the_results": {"notes": ["Spin–orbit coupling is added to the collinear state by second variation. In r²SCAN the spin moments within atomic spheres are Mn ±2.44, O1 ±0.04 μB. This calculation leaves out the U, so its moments and gap differ from the ground state's. Without spin–orbit coupling, and on a rough k-mesh, the gap is about 2.4 eV.", "The easiest direction comes out as [−0.37 0.07 1]. Spins along [2 −1 1] cost 0.046 meV per magnetic atom more, and along [0.19 1 0.06], the hardest, 0.079. The barrier between the first two is K = 0.047 MJ/m³. K is less than semilocal functionals usually miss by in an insulator, so which direction is easier isn't settled. The order has less symmetry than the crystal, and this is for the domain whose spins are reversed by the shortest step along [110] and kept by that along [1 −1 0].", "In meV per magnetic atom, the energy along [2 −1 1] less that along [−0.37 0.07 1] is made of +0.053 from spin–orbit coupling in second variation and −0.007 from the dipolar fields between the atoms (without a sample's shape). Half the change in each element's spin–orbit energy is Ba −0.003, Mn +0.046, P +0.001, O +0.009. That splits what two elements cause together equally between them, and would add up to the first part if second order were exact.", "Orbital moments are means over a site's atoms, projected on orthogonalised (Löwdin) atomic orbitals, in second variation, and positive where parallel to the atom's spin.", "The dipolar part is summed over the spin density of the run without spin–orbit coupling. It leaves out each atom's field on itself, taking an atom to be all the points that lie nearest to it. With touching spheres as the atoms, it would be −0.006 meV per magnetic atom, in place of −0.007.", "In its projected form, r²SCAN sees the spin density only along the direction that is being tested, so a tilt of the spins away from that direction has no exchange field.", "The finest k-mesh has 360 points, with a smearing of 0.05 eV. The directions are compared by their free energies at that smearing. The PAW data and the cutoff, of 594 eV, are the defaults of the DFT code."]}, "run_times": {"this_property": ["r²SCAN single point (24 atoms, 45 k-points, spin-polarised): 48 s on 4 vCPUs (Intel Xeon).", "NumPy and SciPy, dipolar sum over the spin density: 23 s on 4 vCPUs (Intel Xeon).", "r²SCAN single point with force-theorem magnetic anisotropy, continued from the converged state (24 atoms, 45 k-points, 360-point k-mesh for the non-self-consistent bands, spin-polarised): 17 min on 4 vCPUs (Intel Xeon).", "Together these used 73 vCPU-minutes."]}}